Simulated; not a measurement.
{"material": "amorphous SiO₂/largely crystalline HfO₂ with an oxide layer of 50% In and 50% Sn", "family": "dipole layers between amorphous silica and largely crystalline hafnia", "design": {"dopant": "Sn", "codopant": "In", "share": 50}, "added_cations_1e14_per_cm2": {"In": 3.63, "Sn": 3.63}, "method": "Learned potentials made this structure. NEP89 quenched the two films, and PET-MAD relaxed them, and then, with every mass set to 25 u, melted the middle of the stack at 5000 K, held it at 3200 K for 4.5 ps, cooled it to 1400 K in 9 ps and then to 100 K, and relaxed it. r²SCAN at 500 eV (PAW, Γ point, dipole correction) then relaxed it for up to 12 steps, towards 0.12 eV/Å. Atoms tagged 0 stayed where the potentials put them, and those tagged 2 moved as one body. The undoped stacks' and crystalline oxides' values were calculated beforehand in the DFT code, with the same PAW files. A threshold shift is the vacuum step of a blank, which is the same stack with a layer of HfO₂, less this stack's.", "check_against_measurements": "This method missed its check: for six elements, differences between mean shifts were 0.32 V off, where 0.25 was allowed and predicting no change gives 0.44. That supports a large change's direction, and not its size. The other quantities are unchecked. No measured shift was compared for In. No measured shift was compared for Sn.", "limits": "There is no silicon channel, gate metal or fixed charge, and the layer was put at the interface by hand. The potentials have no explicit long-range electrostatics. PET-MAD's energies favour large dipoles more than r²SCAN's do, so it probably exaggerates differences between layers. The slab's free faces can set its gap. The melt's height is fixed by an assumed volume for each oxide, which the added thickness mostly repeats.", "note": "This is one small glass. Its step scatters from glass to glass by 0.6 to 1.2 V, depending on the layer, so only the mean of many is a prediction. A state's shares are as the DFT code divides it among the atoms, and another division would give other shares.", "zero_of_the_shifts": "The blank only adds HfO₂ to HfO₂, which should shift nothing, yet its vacuum step lies 0.26 ± 0.05 V from that of the stack with no layer, for an unknown cause. So the zero of these shifts is unsure by about that much, and those from the blank were mostly more negative than the measured ones. This layer's mean shift is negative from the blank and positive from the stack with no layer, so the calculation doesn't show which way it moves a threshold.", "threshold_shift_of_all_cells_V": {"mean": -0.106, "standard_error": 0.069, "cells": 125, "mean_from_the_stack_with_no_layer": 0.149}, "r2SCAN": {"vacuum_step_hafnia_less_silica_eV": 0.445, "slab_gap_eV": 0.559, "highest_filled_state_shares": {"O": 0.95, "Si": 0.0, "Hf": 0.05, "In": 0.0, "Sn": 0.0}, "lowest_empty_state_shares": {"O": 0.55, "Si": 0.03, "Hf": 0.02, "In": 0.0, "Sn": 0.4}, "threshold_shift_V": -2.029, "largest_force_left_eV_per_angstrom": 0.572, "dopants": {"In": {"effective_coordination_number": 4.46, "oxygen_bond_angstrom": 2.115, "share_of_its_oxygens_on_Si": 0.24, "share_of_its_oxygens_on_Hf": 0.65}, "Sn": {"effective_coordination_number": 4.61, "oxygen_bond_angstrom": 2.015, "share_of_its_oxygens_on_Si": 0.37, "share_of_its_oxygens_on_Hf": 0.53}}, "Si_O_Si_bridges": 43, "oxygens_on_one_Si": 10, "O_O_bonds": 0}, "structure_from_the_learned_potentials": {"cell_angstrom": [10.5, 10.5, 29.0], "elements": "O O Si O O O O Si O O O Si O O O Si O Si Si O O O O O O O Si O Si Si O O O Si O O Si O Si O Si O O O O Si O O Si O Si O O O O Si O O Si O O Si Si O O Si Si O Si Si O O O Hf O Hf O Hf Hf Hf Hf Hf O O O O O Hf O O O O O O O Hf O Hf O Hf O Hf O O Hf O Hf O Hf O O O Hf O O O O Hf O O O O O Hf O Hf Hf O O O Hf O Hf O O O O Hf O Hf O O O O O O O In Sn O O In O In O O O Sn Sn In O O O Sn O O", "tags": "0111011001111001111101001101100101010000011001100000110001111011000011011112221212222212111212112221222111221211112221221212112112111111222221211111111111111111111111", "positions_angstrom": [[8.967, 6.445, 8.134], [6.221, 7.737, 11.947], [2.349, 2.904, 11.589], [5.018, 6.802, 9.683], [9.405, 0.626, 8.02], [4.816, 5.608, 12.086], [9.254, 4.901, 10.223], [9.169, 3.607, 6.265], [5.308, 5.463, 5.306], [6.188, 2.063, 10.716], [3.71, 8.015, 11.682], [7.742, 7.158, 11.83], [1.833, 9.787, 11.994], [7.286, 8.563, 7.897], [1.901, 3.538, 7.547], [0.706, 0.422, 11.912], [8.194, 0.491, 10.314], [2.039, 4.366, 8.942], [9.481, 10.482, 9.478], [2.763, 9.4, 9.58], [4.008, 9.13, 7.386], [1.298, 7.445, 10.908], [6.119, 5.39, 7.739], [0.86, 5.498, 8.807], [8.924, 7.683, 12.776], [7.483, 0.85, 12.808], [3.455, 10.267, 8.382], [7.608, 5.471, 12.052], [2.356, 8.652, 10.971], [6.698, 5.622, 6.187], [3.082, 10.198, 5.224], [0.246, 0.446, 10.344], [2.336, 0.606, 7.558], [8.746, 0.588, 13.843], [7.866, 4.524, 5.84], [1.303, 1.87, 12.25], [9.377, 0.523, 6.393], [7.292, 7.122, 5.831], [1.704, 3.716, 5.944], [3.676, 7.601, 5.091], [1.979, 0.696, 5.963], [1.7, 9.581, 18.271], [9.988, 0.089, 12.915], [3.804, 6.419, 7.271], [4.608, 0.813, 8.905], [2.946, 4.022, 14.392], [7.38, 8.031, 16.726], [8.884, 2.026, 5.94], [8.414, 7.812, 8.808], [9.402, 3.874, 7.85], [4.685, 5.792, 8.462], [0.396, 0.261, 5.815], [1.63, 3.625, 10.318], [2.779, 3.901, 12.77], [2.661, 4.949, 5.381], [9.754, 5.168, 8.755], [0.123, 4.007, 5.582], [9.13, 1.906, 14.679], [7.583, 1.573, 11.357], [3.636, 4.715, 9.092], [7.92, 7.345, 10.25], [7.172, 8.71, 6.264], [8.908, 4.443, 11.707], [3.615, 2.183, 10.935], [8.358, 9.813, 5.894], [4.127, 9.036, 5.77], [3.829, 6.07, 5.688], [2.122, 2.226, 5.387], [4.906, 7.003, 11.288], [4.812, 1.2, 10.52], [5.762, 9.239, 5.598], [9.562, 8.895, 9.165], [9.216, 0.751, 17.587], [9.127, 0.303, 19.671], [7.215, 4.2, 20.28], [3.799, 9.369, 22.374], [0.298, 5.488, 23.854], [2.046, 1.532, 23.478], [2.312, 0.602, 19.671], [7.295, 4.125, 22.384], [6.934, 8.316, 18.613], [2.048, 6.785, 23.482], [9.038, 5.535, 21.903], [7.3, 7.933, 23.909], [9.035, 0.284, 21.891], [0.297, 7.931, 23.905], [7.023, 3.881, 14.434], [0.297, 4.122, 22.38], [7.09, 9.51, 20.33], [4.009, 1.631, 19.875], [5.372, 1.375, 15.906], [5.55, 8.255, 22.094], [5.398, 4.548, 17.856], [2.046, 5.534, 21.899], [3.811, 4.613, 20.255], [1.661, 8.868, 15.631], [7.295, 2.68, 23.907], [7.297, 9.371, 22.375], [9.044, 3.009, 22.091], [1.982, 5.22, 19.685], [9.046, 8.255, 22.09], [0.296, 9.37, 22.376], [7.292, 0.238, 23.849], [3.771, 9.564, 20.037], [8.548, 7.743, 15.273], [0.246, 9.472, 20.312], [9.043, 1.534, 23.477], [5.546, 3.008, 22.093], [5.752, 0.659, 19.834], [5.549, 5.537, 21.901], [1.082, 7.792, 14.143], [1.844, 5.063, 14.894], [3.394, 0.819, 16.005], [8.49, 2.896, 11.644], [3.799, 0.235, 23.848], [2.049, 3.005, 22.088], [0.298, 2.678, 23.9], [0.246, 8.187, 18.527], [5.544, 0.285, 21.889], [3.798, 7.93, 23.905], [10.238, 8.353, 16.434], [2.047, 8.255, 22.09], [3.168, 10.116, 14.361], [5.549, 6.784, 23.487], [3.633, 9.314, 16.671], [0.878, 5.534, 16.583], [5.545, 1.531, 23.478], [2.057, 4.618, 17.83], [8.91, 8.946, 18.746], [0.289, 0.237, 23.847], [0.489, 1.643, 17.229], [1.174, 0.357, 15.836], [5.654, 5.335, 19.559], [10.294, 6.173, 18.388], [7.407, 6.539, 19.367], [4.485, 4.605, 14.737], [7.294, 5.488, 23.865], [9.046, 6.785, 23.486], [3.794, 2.677, 23.907], [3.797, 4.122, 22.381], [2.044, 0.282, 21.895], [7.504, 1.518, 19.756], [3.797, 5.487, 23.856], [10.468, 3.494, 16.565], [8.219, 9.958, 14.906], [2.493, 1.493, 17.749], [6.906, 6.881, 14.41], [7.352, 0.719, 16.612], [3.366, 8.29, 18.404], [2.961, 2.606, 15.144], [2.021, 7.197, 19.508], [8.964, 5.198, 19.73], [6.123, 10.227, 18.044], [5.606, 3.428, 16.232], [7.568, 2.868, 16.82], [9.358, 5.724, 15.573], [5.052, 7.3, 18.811], [4.988, 9.681, 13.411], [6.015, 5.366, 13.639], [0.4, 6.737, 12.608], [4.848, 10.444, 11.494], [0.395, 1.441, 19.335], [0.291, 4.307, 20.294], [8.774, 3.742, 15.484], [1.995, 7.28, 16.935], [10.099, 4.823, 12.699]]}, "structure_after_r2SCAN": {"cell_angstrom": [10.5, 10.5, 29.0], "elements": "O O Si O O O O Si O O O Si O O O Si O Si Si O O O O O O O Si O Si Si O O O Si O O Si O Si O Si O O O O Si O O Si O Si O O O O Si O O Si O O Si Si O O Si Si O Si Si O O O Hf O Hf O Hf Hf Hf Hf Hf O O O O O Hf O O O O O O O Hf O Hf O Hf O Hf O O Hf O Hf O Hf O O O Hf O O O O Hf O O O O O Hf O Hf Hf O O O Hf O Hf O O O O Hf O Hf O O O O O O O In Sn O O In O In O O O Sn Sn In O O O Sn O O", "tags": "0111011001111001111101001101100101010000011001100000110001111011000011011112221212222212111212112221222111221211112221221212112112111111222221211111111111111111111111", "positions_angstrom": [[8.967, 6.445, 8.134], [6.269, 7.953, 11.804], [2.319, 2.801, 11.589], [4.988, 6.898, 9.617], [9.405, 0.626, 8.02], [4.858, 5.72, 11.986], [9.215, 4.774, 10.183], [9.169, 3.607, 6.265], [5.308, 5.463, 5.306], [6.149, 2.195, 10.712], [3.84, 8.204, 11.734], [7.809, 7.111, 11.928], [1.811, 9.836, 12.034], [7.286, 8.563, 7.897], [1.901, 3.538, 7.547], [0.621, 0.415, 11.924], [8.148, 0.525, 10.278], [2.043, 4.359, 8.938], [9.455, 10.49, 9.474], [2.786, 9.441, 9.628], [4.008, 9.13, 7.386], [1.465, 7.387, 10.967], [6.119, 5.39, 7.739], [0.86, 5.498, 8.807], [9.091, 7.579, 12.778], [7.274, 0.659, 12.725], [3.455, 10.267, 8.382], [7.604, 5.42, 12.017], [2.368, 8.701, 11.027], [6.698, 5.622, 6.187], [3.082, 10.198, 5.224], [0.219, 0.448, 10.344], [2.336, 0.606, 7.558], [8.578, 0.406, 13.796], [7.866, 4.524, 5.84], [1.182, 1.881, 12.284], [9.377, 0.523, 6.393], [7.292, 7.122, 5.831], [1.704, 3.716, 5.944], [3.676, 7.601, 5.091], [1.979, 0.696, 5.963], [1.573, 9.31, 18.018], [9.837, 0.014, 12.825], [3.804, 6.419, 7.271], [4.608, 0.813, 8.905], [2.971, 3.919, 14.323], [7.282, 7.521, 16.58], [8.884, 2.026, 5.94], [8.414, 7.812, 8.808], [9.402, 3.874, 7.85], [4.685, 5.792, 8.462], [0.396, 0.261, 5.815], [1.695, 3.525, 10.275], [2.878, 3.826, 12.686], [2.661, 4.949, 5.381], [9.754, 5.168, 8.755], [0.123, 4.007, 5.582], [8.937, 1.75, 14.565], [7.514, 1.565, 11.336], [3.644, 4.724, 9.116], [7.978, 7.317, 10.306], [7.172, 8.71, 6.264], [8.902, 4.38, 11.687], [3.537, 1.87, 11.076], [8.358, 9.813, 5.894], [4.127, 9.036, 5.77], [3.829, 6.07, 5.688], [2.122, 2.226, 5.387], [4.921, 7.098, 11.204], [4.862, 1.23, 10.444], [5.762, 9.239, 5.598], [9.55, 8.901, 9.178], [9.309, 0.504, 17.343], [9.112, 0.02, 19.529], [7.136, 3.889, 20.105], [3.739, 9.053, 22.237], [0.238, 5.172, 23.717], [1.986, 1.216, 23.34], [2.294, 0.34, 19.591], [7.235, 3.809, 22.247], [6.885, 8.025, 18.475], [1.988, 6.468, 23.345], [8.978, 5.219, 21.765], [7.24, 7.617, 23.771], [8.975, -0.032, 21.754], [0.237, 7.614, 23.767], [6.955, 3.836, 14.377], [0.237, 3.806, 22.242], [7.073, 9.245, 20.176], [3.959, 1.351, 19.82], [5.446, 1.322, 16.043], [5.49, 7.938, 21.956], [5.28, 4.482, 17.74], [1.986, 5.218, 21.761], [3.759, 4.315, 20.12], [1.589, 8.65, 15.638], [7.235, 2.364, 23.769], [7.237, 9.055, 22.237], [8.984, 2.692, 21.953], [1.946, 4.954, 19.616], [8.986, 7.938, 21.953], [0.236, 9.054, 22.238], [7.232, -0.078, 23.711], [3.695, 9.293, 19.824], [8.527, 7.57, 15.189], [0.194, 9.145, 20.15], [8.983, 1.218, 23.339], [5.485, 2.692, 21.955], [5.661, 0.314, 19.706], [5.488, 5.221, 21.763], [1.543, 7.732, 13.95], [1.759, 4.864, 14.759], [3.536, 0.644, 15.93], [8.44, 2.828, 11.753], [3.739, -0.081, 23.71], [1.989, 2.689, 21.95], [0.237, 2.362, 23.762], [0.183, 7.917, 18.477], [5.484, -0.031, 21.751], [3.738, 7.613, 23.767], [10.207, 8.133, 16.195], [1.987, 7.939, 21.953], [4.046, 10.192, 14.036], [5.489, 6.468, 23.35], [3.538, 9.097, 16.448], [0.85, 5.242, 16.534], [5.485, 1.215, 23.34], [1.993, 4.306, 17.747], [8.853, 8.758, 18.49], [0.229, -0.079, 23.71], [0.568, 1.383, 17.065], [1.414, 0.212, 15.521], [5.592, 5.11, 19.512], [10.175, 5.935, 18.21], [7.355, 6.323, 19.362], [4.433, 4.662, 14.677], [7.234, 5.172, 23.727], [8.986, 6.469, 23.349], [3.734, 2.361, 23.769], [3.737, 3.805, 22.244], [1.984, -0.034, 21.757], [7.421, 1.157, 19.246], [3.737, 5.171, 23.719], [10.478, 3.216, 16.381], [8.029, 9.73, 14.769], [2.567, 1.206, 17.625], [6.903, 6.984, 13.904], [7.315, 0.728, 16.856], [3.306, 8.017, 18.224], [3.13, 2.494, 15.052], [1.967, 6.933, 19.372], [8.892, 4.914, 19.613], [5.943, 9.861, 17.896], [5.58, 3.378, 16.158], [7.578, 2.895, 16.818], [9.32, 5.538, 15.388], [4.989, 7.082, 18.7], [5.365, 9.559, 12.862], [5.967, 5.307, 13.575], [0.579, 6.557, 12.682], [5.266, 10.318, 11.103], [0.396, 1.145, 19.164], [0.231, 4.029, 20.133], [8.744, 3.585, 15.391], [1.966, 6.982, 16.821], [10.131, 4.73, 12.632]]}, "run_times": ["melt and quench of 2 cells with the learned potential PET-MAD, 64 runs (166 atoms): 2,500 to 6,075 s each on 4 vCPUs (AMD EPYC, Intel Xeon).", "r²SCAN relaxation, 127 runs (166 atoms): 131 to 1,155 s each on 16 vCPUs (AMD EPYC, Intel Xeon).", "HSE06 single point, 4 runs (166 atoms): 437 to 1,219 s each on 16 vCPUs (AMD EPYC, Intel Xeon)."]}